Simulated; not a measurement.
{"formula": "Rb2MnBr4", "space_group": "I4/mmm", "property": "lattice thermal conductivity", "of": {"temperature_K": 600}, "method": {"name": "the phonons' Boltzmann equation with three-phonon, four-phonon and isotope scattering but none by spins, and wave-like tunnelling between branches, on forces from r²SCAN+U+rVV10", "program": "The DFT code, phono3py 4.13 and FourPhonon 1.3, with our own scripts for the force constants", "known_error": "In our tests near 300 K, some in PBEsol, crystals that were too anharmonic for this method or had imaginary modes came out at 0.3 to 4 times the measured value."}, "notes": ["The crystal is taken as perfectly ordered, and any mixing of its elements on one kind of site, as in a solid solution, would usually lower the conductivity, and greatly if their masses differ widely.", "An element's sites are numbered in the order in which the structure lists them.", "Wavevectors q are in the reciprocal axes of the conventional cell.", "The remaining notes are on the crystal's structure and ground state.", "In our tests on five chlorides and bromides, the gap in r²SCAN with a U was up to 1.5 eV too narrow.", "r²SCAN+U+rVV10 can choose the wrong magnetic order, or give one to a crystal that really has none."], "caution": "Some of these results are doubtful; see the notes after them.", "structure": {"cell": {"a": 5.307, "c": 16.857}, "sites": [["Rb", "4e", 0, 0, 0.3596], ["Mn", "2a", 0, 0, 0], ["Br", "4c", 0, 0.5, 0], ["Br", "4e", 0, 0, 0.1596]], "relaxed_in": "r²SCAN+U+rVV10 (U = 1.7 eV on Mn)", "starting_structure": "a calculated one from the Materials Project"}, "values": {"conductivity_W_per_m_K": null}, "ground_state": {"method": "r²SCAN+U+rVV10", "program": "dft", "energy_above_hull_meV_per_atom": 10, "magnetic_order": "antiferromagnetic"}, "notes_on_the_results": {"notes": ["The conductivity isn't settled, since in displacements as large as thermal motion's at 600 K the cubic forces are 38.0% of the harmonic ones, and we trust force constants of the lattice at rest only up to 30%. The fitted force constants give no imaginary phonon.", "Its phonons' widths are on average 44.4% of their frequencies, counting none as over 100%, where we trust this perturbation theory only up to 8%. Without four-phonon scattering, whose calculated rates are unsure once they are so high, the mean width would be 21.5%. The solution itself came to 0.29 W/(m K), as a mean over directions. That and the figures below may be far off, and count as no values. In our tests, crystals that were too anharmonic mostly came out at 0.4 to 0.9 times their measured conductivities, but CuI at 4 times. The force constants were fitted to the forces in 50 randomly displaced supercells, with Born charges found by perturbation theory with PBEsol+U, on the crystal as relaxed in that, with a U of 3.9 eV on Mn.", "By direction, the solution came to 0.30 W/(m K) in the plane of a and b, and 0.28 along c.", "The forces are those of the antiferromagnetic state that was calculated, at 0 K. Its spins then have less symmetry than the crystal, so the fit averages the force constants over their domains, and misses the harmonic forces by 0.7%. Heat that the spins carry is left out, and so is their scattering of phonons. That scattering would lower the lattice's part, above all where the spins are disordered. In our test at 300 K, MnF₂, MnO and MnTe, and NiO and Fe₂O₃ with a U, came out at 0.7 to 1.4 times their measured conductivities, but Cr₂O₃ at 3.4 times.", "The heat capacity is 1.22 MJ/(m³ K). In displacements as large as classical thermal motion's, the cubic forces are 38% of the harmonic ones. The strongest bonds set that figure, which says little of a loosely held atom. Over all the modes, most of which carry little heat, the phonons' widths are on average 44.4% of their frequencies, and would be 21.5% without four-phonon scattering. Four-phonon collisions make 38% of the scattering of those that carry the heat.", "Half of the heat is carried by phonons below 32 cm⁻¹, and nine tenths below 156, in a spectrum that reaches 215. Half is carried by free paths of over 1.0 nm, in modes that hold 2.2% of the heat capacity. Half is carried by phonons that are faster than 1.8 km/s, and half by those that live longer than 0.49 ps. These medians follow whichever modes still carry the heat, so more scattering can raise them.", "By frequency, in steps of 20 cm⁻¹ from zero, the shares of the heat are 36, 17, 3, 3, 7, 10, 8, 6, 4 and 4%, with 2% above 200. By branch, counted from the lowest at each wavevector, the first 6 carry 18, 20, 15, 1, 0 and 1%, and the other 15 together 45%.", "These are the 8 modes with the largest shares of the heat on this mesh of 1,690 wavevectors, each with its number of equivalent wavevectors, its frequency, speed and lifetime, and their joint share: branch 1 at q = (1/13, 0, 0), ×4, 5 cm⁻¹, 1.1 km/s, 49 ps, 3.5%; branch 3 at q = (1/13, 0, 1/5), ×8, 17 cm⁻¹, 2.7 km/s, 4.4 ps, 2.9%; branch 3 at q = (1/13, 0, 0), ×4, 15 cm⁻¹, 3.0 km/s, 5.1 ps, 2.6%; branch 2 at q = (1/13, 0, 1/5), ×8, 11 cm⁻¹, 1.9 km/s, 7.7 ps, 2.6%; branch 3 at q = (0, 0, 1/5), ×2, 13 cm⁻¹, 3.2 km/s, 12 ps, 2.5%; branch 2 at q = (0, 0, 1/5), ×2, 4 cm⁻¹, 0.97 km/s, 120 ps, 2.5%; branch 1 at q = (0, 0, 1/5), ×2, 4 cm⁻¹, 0.97 km/s, 120 ps, 2.5%; branch 2 at q = (1/13, 1/13, 1/5), ×8, 14 cm⁻¹, 1.8 km/s, 5.5 ps, 1.4%. The modes nearest Γ also stand for the longer waves that the mesh misses, so their shares, and those of the lowest frequencies, depend on the mesh. The four-phonon rates are sampled at random, so the lifetime and share of a mode that is scattered mostly that way can be far off.", "It would be 39% higher without four-phonon scattering, the same with one isotope of each element, and 1% lower by relaxation times, which treat every collision as resisting the flow. Tunnelling between modes gives 51% of it, or 0.15 W/(m K), which is left out of the shares of the heat above. Our own correction for the longest sound waves, which phono3py's mesh samples poorly, gives 5% of the conductivity. In grains of 100 nm, whose walls scatter every phonon, it is 0.28 W/(m K), or 97% as much. That includes 0.15 W/(m K) of tunnelling, which was calculated again with the walls' scattering added to the modes' widths. Of the heat in those grains, tunnelling aside, half is carried below 44 cm⁻¹ and nine tenths below 162, and the lowest three branches carry 50%. With tunnelling, the conductivity within such a grain is 0.29 W/(m K) along a, 0.29 along b and 0.26 along c. Tunnelling isn't calculated again for the mean values without four-phonon scattering and with one isotope of each element, but is held at 0.15 W/(m K).", "By the fitted force constants, the lowest optical mode at Γ is 47 cm⁻¹, moving the atoms mostly perpendicular to c, with 50% of its kinetic energy on Br (40% on Br2 and 10% on Br1) and 46% on Rb; and the lowest mode of the waves that double the cell, at the zone-boundary point q = (0, 0, 1), is 13 cm⁻¹, moving the atoms mostly perpendicular to c, with 60% of its kinetic energy on Br (31% on Br1 and 29% on Br2), 30% on Rb and 10% on Mn. Under 40 cm⁻¹ the fit can be off by tens of cm⁻¹, and can hide a weak instability. A mode can be low because its atoms are heavy, so these shares needn't show which atom is held most loosely.", "At 600 K its phonons are strongly damped. Heat then also shifts their frequencies, which is left out, and can change the value by a third or more.", "A separate calculation of its harmonic spectrum, by frozen waves, found no imaginary mode at its own wavevectors."]}, "run_times": {"this_property": ["Drawing of randomly displaced supercells: 2 s on 4 vCPUs (Intel Xeon).", "r²SCAN+U+rVV10 single point, 54 runs (spin-polarised): from 8 s (42 atoms, 2 k-points) to 30 s (70 atoms, 4 k-points) on 16 vCPUs, summing to 17 min.", "PBEsol+U single point, 2 runs (14 atoms, spin-polarised): 9 s (3×3×3 k-mesh) and 20 s (90 k-points) on 4 vCPUs (AMD EPYC).", "PBEsol+U relaxation (14 atoms, 3×3×3 k-mesh, spin-polarised, 5 steps): 7 s on 16 vCPUs (AMD EPYC).", "PBEsol+U single point with band energies, 2 runs (14 atoms, 90 k-points, spin-polarised): 7 s (bands at 16 k-points) and 16 s (bands at 47 k-points) on 16 vCPUs (AMD EPYC).", "PBEsol+U DFPT permittivity and Born charges with their ground state (14 atoms, 3×3×3 k-mesh, further k-points of its own for the field's response, spin-polarised): 29 s on 16 vCPUs (AMD EPYC).", "phono3py and FourPhonon, phonon Boltzmann transport with three-phonon scattering and randomly sampled four-phonon processes, after a fit of force constants to given forces (7 atoms, 1,690 three-phonon q-points): 4.3 min on 16 vCPUs (AMD EPYC).", "Together these used 5.9 vCPU-hours."]}}